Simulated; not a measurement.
{"material": "amorphous Si₄₀Al₃₃Hf₂₇ oxide", "family": "amorphous high-κ oxides", "design": {"base": "Al", "second": "Si", "second_percent": 40, "third": "Hf", "third_percent": 27, "fourth": null, "fourth_percent": 0, "nitrogen": 0}, "nominal_atomic_percent": {"Al": 11.64, "Hf": 9.52, "O": 64.73, "Si": 14.11}, "method": "One cell of this glass, which learned potentials quenched from the melt and DFT then relaxed. One cell's values scatter about the glass's. Springs kept the hot anions from pairing. So fast a quench leaves more disorder than a real glass has, and the composition may really crystallise or unmix. VASP then calculated the cells in r²SCAN+rVV10 at one k-point, without spin. A cell counts as relaxed if no force is over 0.15 eV/Å. A learned potential proposes how the ions follow a strain or a field, and directions in which it slides are pinned. That can leave one cell's modulus a fifth too high. The moduli are Voigt's averages, an upper bound. Neighbours are counted within 1.32 times the cation's usual distance to its three nearest anions, and their means are over the cations. The mean bond length averages each kind of bond's median. The formation energy is from the elements' crystals and molecules, whose runs had their own cutoff and k-meshes, with no correction. The electrons' responses are plain r²SCAN's. The spectrum is of independent electrons on a finer mesh, with the empty bands raised by HSE06's shift. Tauc's line is fitted where α is 30,000 to 200,000 per cm, and no gap is given where it ends well below the cells' lowest transitions. The index is at 633 nm, from ε∞ in a finite field, with that spectrum's dispersion.", "check_against_measurements": {"summary": "Against measurements on dense films and bulk glasses of oxides and oxynitrides, this method's mean error, and its root-mean-square error in a change, were: density 1% low and 5% (45 cases); Young's modulus 18% low and 21% (29 cases); index 1% high and 3% (34 cases); dielectric constant κ 3% low and 37% (76 cases); Tauc gap 13% low and 23% (31 cases, and 1 with no value). Over amorphous materials of all sorts, they were 1% high and 2% for 50 bond lengths, and 1% high and 13% for 53 coordination numbers. No formation energy or thermal conductivity was compared.", "properties": {"density": {"bar": "met", "least_change_taken_as_resolved": "12%"}, "Young's modulus": {"bar": "missed, with an error in a change of 21% (23% among films), against a bar of 11% and 64% for predicting no change", "least_change_taken_as_resolved": "26%"}, "refractive index": {"bar": "missed, with an error in a change of 4.1% among films, against a bar of 3.5% and 19% for predicting no change", "least_change_taken_as_resolved": "7%"}, "dielectric constant κ": {"bar": "missed, with an error in a change of 37% (45% among films), against a bar of 15% and 90% for predicting no change", "least_change_taken_as_resolved": "57%"}, "Tauc gap": {"bar": "missed, with an error in a change of 23%, against a bar of 9% and 39% for predicting no change", "least_change_taken_as_resolved": "26%"}, "mean bond length": {"bar": "missed, with an error in a change of 2.7% among films, against a bar of 2% and 22% for predicting no change", "least_change_taken_as_resolved": "4%"}, "mean coordination number": {"bar": "missed, with an error in a change of 13% (15% among films), against a bar of 10% and 69% for predicting no change", "least_change_taken_as_resolved": "17%"}}}, "atoms_in_the_cell": {"Al": 12, "Hf": 10, "O": 66, "Si": 14}, "density_g_per_cm3": 4.614, "youngs_modulus_gpa": 113.769, "mean_coordination": 4.778, "mean_bond_length_angstrom": 1.861, "formation_energy_ev_per_atom": -3.235, "bulk_modulus_gpa": 81.569, "shear_modulus_gpa": 44.878, "failures": [], "structure_from_the_learned_potential": {"cubic_cell_side_angstrom": 10.875, "positions_angstrom": {"Al": [[0.105, 9.588, 4.052], [0.629, 1.688, 9.693], [7.885, 9.898, 3.185], [9.45, 1.306, 4.362], [0.653, 4.385, 9.638], [3.401, 3.055, 10.566], [7.41, 5.912, 10.127], [7.447, 0.307, 9.131], [4.617, 2.95, 7.596], [2.717, 9.988, 2.932], [6.482, 6.239, 3.977], [3.57, 0.247, 6.797]], "Hf": [[5.628, 8.256, 9.562], [2.774, 2.503, 4.303], [2.063, 4.814, 6.42], [4.972, 4.166, 2.304], [0.613, 7.265, 10.317], [3.955, 5.72, 9.657], [5.597, 0.755, 4.097], [6.782, 9.534, 6.531], [1.914, 8.225, 5.765], [7.188, 1.604, 0.815]], "O": [[2.713, 6.73, 2.261], [1.34, 3.647, 5.073], [10.181, 1.811, 2.873], [0.715, 5.221, 2.766], [3.79, 4.504, 0.607], [8.52, 8.692, 6.32], [7.793, 1.749, 4.999], [7.678, 0.555, 7.327], [8.202, 10.484, 10.654], [1.818, 8.859, 3.924], [3.691, 7.705, 8.84], [2.051, 6.202, 4.87], [4.058, 1.24, 8.206], [0.718, 0.807, 8.149], [10.138, 6.937, 8.936], [1.508, 8.951, 9.758], [10.789, 5.18, 0.179], [10.445, 7.956, 4.596], [3.226, 4.432, 3.378], [8.294, 3.089, 1.458], [3.897, 9.017, 2.119], [0.995, 10.644, 2.663], [8.246, 8.837, 1.887], [9.383, 10.42, 3.948], [5.25, 6.578, 2.697], [6.152, 2.695, 6.905], [2.726, 9.658, 7.391], [9.108, 5.534, 2.205], [8.032, 1.983, 9.691], [3.696, 0.368, 3.687], [3.487, 1.347, 10.821], [10.469, 1.459, 5.752], [7.915, 7.105, 4.336], [4.867, 2.65, 3.827], [1.808, 3.069, 9.822], [8.685, 2.978, 7.342], [1.894, 5.83, 9.711], [6.672, 9.8, 4.457], [4.336, 7.154, 0.27], [6.864, 4.627, 3.202], [3.835, 5.769, 7.33], [7.772, 7.681, 10.326], [6.649, 9.684, 8.592], [1.104, 6.996, 7.108], [10.317, 3.022, 9.443], [5.118, 0.091, 6.018], [4.025, 9.946, 9.624], [1.896, 2.168, 2.549], [5.895, 6.219, 9.293], [8.341, 4.711, 9.318], [2.244, 1.031, 5.93], [7.009, 0.494, 2.516], [4.332, 3.719, 9.15], [6.891, 5.213, 0.774], [9.5, 6.26, 6.369], [5.945, 0.89, 10.023], [5.815, 7.848, 7.202], [0.427, 1.165, 0.459], [0.409, 4.769, 7.805], [0.594, 9.969, 5.878], [5.601, 2.633, 1.237], [10.851, 7.387, 1.296], [3.836, 7.93, 5.69], [5.563, 5.913, 5.386], [3.452, 3.338, 6.375], [6.053, 9.202, 0.39]], "Si": [[2.152, 5.666, 3.325], [4.771, 6.82, 6.433], [0.601, 1.3, 2.06], [8.783, 3.228, 8.943], [7.875, 4.571, 1.886], [2.841, 9.059, 8.903], [10.585, 6.267, 7.545], [9.085, 7.506, 5.359], [10.586, 5.819, 1.669], [4.124, 7.455, 1.858], [4.397, 0.652, 9.739], [0.702, 0.622, 6.525], [7.582, 2.048, 6.608], [7.661, 9.041, 0.42]]}}, "structure_relaxed_by_dft": {"cubic_cell_side_angstrom": 10.859, "positions_angstrom": {"Al": [[0.106, 9.566, 4.042], [0.632, 1.688, 9.679], [7.877, 9.87, 3.188], [9.427, 1.308, 4.349], [0.654, 4.39, 9.637], [3.397, 3.047, 10.576], [7.388, 5.897, 10.112], [7.443, 0.305, 9.11], [4.602, 2.952, 7.585], [2.712, 9.98, 2.93], [6.475, 6.229, 3.967], [3.564, 0.249, 6.769]], "Hf": [[5.622, 8.237, 9.556], [2.782, 2.499, 4.292], [2.047, 4.805, 6.414], [4.977, 4.157, 2.301], [0.606, 7.27, 10.319], [3.945, 5.708, 9.64], [5.602, 0.749, 4.082], [6.771, 9.517, 6.527], [1.909, 8.21, 5.754], [7.177, 1.589, 0.799]], "O": [[2.714, 6.721, 2.257], [1.333, 3.647, 5.06], [10.161, 1.816, 2.864], [0.713, 5.214, 2.776], [3.785, 4.505, 0.617], [8.519, 8.687, 6.322], [7.766, 1.744, 4.984], [7.673, 0.552, 7.309], [8.201, 10.47, 10.636], [1.821, 8.842, 3.911], [3.689, 7.683, 8.811], [2.062, 6.195, 4.869], [4.046, 1.237, 8.185], [0.729, 0.812, 8.137], [10.114, 6.932, 8.937], [1.508, 8.938, 9.73], [10.779, 5.19, 0.191], [10.438, 7.935, 4.596], [3.229, 4.42, 3.375], [8.282, 3.075, 1.448], [3.892, 9.018, 2.11], [0.994, 10.639, 2.674], [8.246, 8.815, 1.889], [9.372, 10.404, 3.942], [5.256, 6.581, 2.685], [6.14, 2.693, 6.906], [2.727, 9.647, 7.368], [9.085, 5.532, 2.204], [8.019, 1.979, 9.665], [3.683, 0.379, 3.692], [3.478, 1.334, 10.806], [10.44, 1.456, 5.743], [7.9, 7.109, 4.329], [4.871, 2.645, 3.823], [1.805, 3.069, 9.828], [8.676, 2.985, 7.322], [1.881, 5.835, 9.693], [6.663, 9.774, 4.453], [4.33, 7.157, 0.259], [6.858, 4.615, 3.202], [3.823, 5.753, 7.317], [7.751, 7.66, 10.32], [6.639, 9.671, 8.582], [1.089, 6.981, 7.093], [10.305, 3.019, 9.438], [5.118, 0.098, 6.003], [4.029, 9.924, 9.605], [1.897, 2.177, 2.526], [5.881, 6.195, 9.272], [8.333, 4.705, 9.309], [2.235, 1.033, 5.91], [7.007, 0.483, 2.512], [4.316, 3.705, 9.145], [6.865, 5.189, 0.774], [9.472, 6.243, 6.367], [5.939, 0.889, 9.996], [5.813, 7.83, 7.197], [0.424, 1.141, 0.452], [0.394, 4.758, 7.808], [0.59, 9.955, 5.864], [5.585, 2.614, 1.232], [10.831, 7.395, 1.322], [3.837, 7.925, 5.68], [5.551, 5.897, 5.37], [3.447, 3.329, 6.352], [6.05, 9.199, 0.398]], "Si": [[2.156, 5.656, 3.325], [4.764, 6.807, 6.422], [0.599, 1.303, 2.052], [8.777, 3.225, 8.926], [7.864, 4.556, 1.883], [2.844, 9.038, 8.877], [10.557, 6.256, 7.544], [9.072, 7.495, 5.358], [10.568, 5.824, 1.686], [4.123, 7.453, 1.849], [4.39, 0.649, 9.715], [0.697, 0.622, 6.51], [7.569, 2.05, 6.595], [7.657, 9.027, 0.426]]}}, "run_times": ["melt and quench on the learned potential PET-MAD-S 1.6 (with VASP's single points, to correct its pressure), 6 runs (97 to 102 atoms): 4,278 to 4,671 s each on 4 vCPUs (AMD EPYC).", "r²SCAN+rVV10 relaxation in VASP, 6 runs (97 to 102 atoms): 226 to 598 s each on 16 vCPUs (AMD EPYC, Intel Xeon).", "r²SCAN response to a field in VASP, 4 runs (99 to 102 atoms): 719 to 2,348 s each on 16 vCPUs (AMD EPYC, Intel Xeon).", "r²SCAN+rVV10 force constants in VASP, 4 runs (99 to 102 atoms): 577 to 912 s each on 16 vCPUs (AMD EPYC).", "r²SCAN+rVV10 elastic constants in VASP, 6 runs (97 to 102 atoms): 557 to 1,780 s each on 16 vCPUs (AMD EPYC, Intel Xeon).", "HSE06 levels in VASP, 4 runs (99 to 102 atoms): 119 to 244 s each on 16 vCPUs (AMD EPYC, Intel Xeon).", "r²SCAN optical spectrum in VASP, 4 runs (99 to 102 atoms): 475 to 1,101 s each on 16 vCPUs (AMD EPYC, Intel Xeon)."]}